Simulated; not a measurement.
{"material": "rutile TiO₂, as a (111) film clamped to the lattice of RuO₂", "wanted": "its permittivity, soft modes and gap, as a capacitor's dielectric", "series": ["rutile TiO₂, as a (hkl) film clamped to the lattice of RuO₂: the film's plane changes", "rutile TiO₂, as a (111) film strained towards the lattice of RuO₂: the share of the misfit changes", "rutile TiO₂, as a (111) film clamped to the lattice of an electrode: the electrode changes"], "method": "Plane-wave PAW DFT in VASP 6.6.1 (a patched build, r10), at 0 K and without spin, in a neutral periodic cell, Ti₈O₁₆. It has a cutoff of 600 eV, mostly the GW potentials, a correction for Pulay stress, and 16 k-points, moved a quarter of a step off Γ. The learned potential PET-MAD searched for distortions from 33 shaken starts, and PBEsol relaxed its lowest 3 minima and went on from the lowest. Each functional relaxed the atoms and the lattice itself, and went on downhill wherever a vibration at Γ was unstable, alone or with a strain, whose stiffness was taken from the learned potential. So only distortions with this cell's period were tried. The film is a bulk cell with no surfaces, which can stretch and shear out of its plane. Its strain is counted from the stress-free cell's lattice in the same functional, made tetragonal at its own volume, and is positive in tension. The electrode gives only its lattice, which is relaxed in that functional without spin. The misfit is between the two crystals' lattices, each averaged to its ideal phase's symmetry. Force constants are by central differences: along all 69 directions in PBEsol, and along the soft and polar ones (17 in r²SCAN+rVV10 and 13 in the LDA) in the others, with PBEsol's between the rest. Optical permittivities and Born charges are by perturbation theory, which VASP doesn't have for meta-GGAs. So each permittivity that is labelled r²SCAN+rVV10 has that functional's structure and forces, but PBEsol's optical part and Born charges on that structure. For fields of 1 MV/cm, the atoms are relaxed at fixed strain under the field's forces on their zero-field Born charges, with the symmetry that the field leaves. Gaps are on a finer mesh through Γ. A hybrid's is for the r²SCAN+rVV10 structure, as PBEsol's gap there plus the hybrid's change from it on a coarse mesh. The dielectric-dependent hybrid is PBE0 with its share of exact exchange set to 1 over PBEsol's mean optical permittivity there.", "definitions": "Permittivities are relative and at fixed strain, for one domain with classical ions at 0 K, and have no part from moving walls, hopping defects or carriers. a, b and c are the conventional axes of the ideal rutile structure, as this cell deforms them. Where it shears them, values along a, b and c are along the three perpendicular directions that lie nearest to them. A mean is a third of the trace. A numerical range is for every force constant being 0.1 eV/Å² stiffer or softer, and a permittivity is given as over a value where a direction that carries a dipole is too flat to resolve. The permittivity between two fields is the change in electric displacement over the change in field, each applied to the relaxed cell. An axis's soft mode is the lowest transverse vibration that gives at least a tenth of the ions' permittivity along it, or else the one that gives most. Where several give about a tenth, a slight change in the forces can change which that is. Even with no strain, a film's plane can split equal vibrations, and so their share. A negative frequency is an imaginary one. A polar distortion is one that allows a polarisation which the ions on their ideal sites wouldn't, and may be only a dopant's off-centring. Shifts are from the nearest ideal sites, less the anions' mean shift. Their polarisation has no part from the electrons, and includes that of the atoms that move around a dopant or vacancy, which isn't ferroelectricity. Space groups hold within 0.012 Å, and coordinations are Hoppe's effective ones. A cell's framework is the bonds of the cations on Ti's sites, up to 1.3 times each one's mean length. The cell counts as its phase while it keeps most of the ideal framework's bonds, gains few others, and keeps roughly its shape, so it may be tilted, distorted, or rebuilt around a dopant.", "known_errors": ["Against measurements, where the first method is judged by marks that were set beforehand. In these checks alone, a cell with any polar distortion counts as having a 1/ε of 0, since none of the measured crystals is ferroelectric.", "1/ε of rutile, anatase, SnO₂ and GeO₂ at room temperature, in r²SCAN+rVV10, PBEsol and the LDA: 7 values are off by a mean 27%, 31% and 21%, or with signs −23%, −31% and −19% (mark 20%). That misses.", "1/ε of rutile, titanates and BaZrO₃ under 50 K, in r²SCAN+rVV10, PBEsol and the LDA: 6 values are off by a mean 32%, 49% and 31%, or with signs −27%, −49% and −2.7% (mark 20%). That misses.", "1/ε between undoped oxides or their axes, in r²SCAN+rVV10, PBEsol and the LDA: 20 changes are off by 23%, 24% and 26% of their mean size (mark 50%); the sign is right in 20, 20 and 20 of 20 (mark 80%). That passes. Scored again afterwards, with each polar cell's own permittivity: 20 changes are off by 24%, 26% and 26% of their mean size; the sign is right in 20, 19 and 20 of 20.", "Anatase's soft mode under strain, with no measurement on strained rutile, in r²SCAN+rVV10, PBEsol and the LDA: 3 changes are off by 113%, 121% and 62% of their mean size (mark 50%); the sign is right in 3, 3 and 3 of 3 (mark 100%). That misses.", "SrTiO₃'s permittivity between ±1 MV/cm at room temperature, from a fit that is probably extrapolated, and which of two directions in rutile a field lowers more, in r²SCAN+rVV10, PBEsol and the LDA: 1 value is off by 39%, 54% and 17%, or with signs 39%, 54% and 17% (mark 30%); the sign is right in 1, 1 and 1 of 1 (mark 100%). That misses.", "Undoped oxides' soft modes at room temperature, in r²SCAN+rVV10, PBEsol and the LDA: 11 values are off by a mean 17%, 27% and 15%, or with signs −14%, −27% and −9% (mark 15%). That misses.", "Lattice constants from rutile to RuO₂, IrO₂ and SnO₂, in r²SCAN+rVV10, PBEsol and the LDA: 6 changes are off by 10%, 17% and 16% of their mean size (mark 20%); the sign is right in 6, 6 and 6 of 6 (mark 100%). That passes.", "Undoped oxides' lattice constants at room temperature, in r²SCAN+rVV10, PBEsol and the LDA: 12 values are off by a mean 0.2%, 0.3% and 1.2%, or with signs −0.2%, −0.3% and −1.2% (mark 0.5%). That passes.", "Undoped oxides' optical permittivity, which for the first method is PBEsol's on its structure, in r²SCAN+rVV10, PBEsol and the LDA: 7 values are off by a mean 15%, 16% and 15%, or with signs 15%, 16% and 15% (mark 10%). That misses.", "Undoped oxides' gaps, mostly optical ones, in HSE06, the dielectric-dependent hybrid, r²SCAN+rVV10, PBEsol and the LDA: 18 values are off by a mean 8%, 6%, 29%, 42% and 40%, or with signs −2.6%, 3.0%, −29%, −42% and −40% (mark 10%); 11 changes are off by 38%, 20%, 38%, 48% and 43% of their mean size (mark 50%); the sign is right in 10, 11, 10, 9 and 10 of 11 (mark 80%). That passes.", "Undoped rutile TiO₂ is much too soft here. Its permittivity in r²SCAN+rVV10 is about 270 along a and 440 along c, against a measured 90 and 167 at room temperature, and 115 and 251 at 4 K (Samara and Peercy). So it probably turns polar too readily with strain or dopants. In PBEsol even the stress-free crystal distorts, by its vibration at (½, ½, ¼), which the real one doesn't.", "A ferroelectric cell's permittivity is that of one frozen domain. So a dopant or strain that makes it more polar can lower it here, and yet raise it at room temperature, by bringing the Curie point nearer. No such permittivity has a check against measurements.", "A finer k-mesh moved a soft mode's force constant by up to 0.1 eV/Å² in rutile, anatase and SrTiO₃, which is about 3% of a permittivity of 100, and 30% of one of 1,000. Equivalent axes can differ by as much. Four cases were repeated whole on finer meshes, which moved their gaps by under 1%.", "In the first 63 repeats in Quantum ESPRESSO, with other potentials, PBEsol's 1/ε differed by a median 3%. Soft crystals differed more: KTaO₃'s permittivity was about 330 here and 2,500 there, and BaO's 109 and 75.", "The learned potential slightly favours polar forms. Of the first 135 cells that were searched again from another seed, two ended lower, by 1 and 4 meV per formula unit. "], "doubts": ["Some of these results are doubtful; see the notes after them."], "static_permittivity_normal_to_the_film": {"r²SCAN+rVV10": 251, "PBEsol": "over 350"}, "static_permittivity_along_a_b_c": {"r²SCAN+rVV10": [129, 129, 373], "PBEsol": [137, 137, "over 550"]}, "mean_static_permittivity": {"r²SCAN+rVV10": 210, "PBEsol": "over 270"}, "principal_static_permittivities": {"r²SCAN+rVV10": [81.6, 171, 378], "PBEsol": [85.4, 185, "over 560"]}, "optical_permittivity_along_a_b_c": {"PBEsol on the r²SCAN+rVV10 structure": [7.3, 7.3, 8.57], "PBEsol": [7.19, 7.19, 8.52]}, "normal to the film": {"static_permittivity's_numerical_range": {"r²SCAN+rVV10": [228, 282], "PBEsol": [351, "no upper bound"]}, "permittivity_between_fields_of_±1_MV_per_cm": {"r²SCAN+rVV10": 342, "PBEsol": 402}, "polarisation_gained_in_each_field_uC_per_cm2": {"r²SCAN+rVV10": [30.22, 30.22], "PBEsol": [35.72, 35.35]}, "energy_stored_in_each_field_J_per_cm3": {"r²SCAN+rVV10": [16.84, 16.84], "PBEsol": [17.94, 17.88]}}, "its_share_of_the_ions'_permittivity": {"r²SCAN+rVV10": [0.64, 0.64, 0.69], "PBEsol": [0.41, 0.41, 0.21]}, "the_cell's_lowest_and_highest_optical_vibration_per_cm": {"PBEsol": [10, 826]}, "gap_eV": {"r²SCAN+rVV10": 2.26, "PBEsol": 1.91, "HSE06": 3.47, "dielectric-dependent hybrid": 3.08}, "dielectric-dependent_hybrid's_share_of_exact_exchange": 0.129, "space_group": {"r²SCAN+rVV10": "C2/m", "PBEsol": "Cm, barely polar", "LDA": "Cm, barely polar"}, "a_b_c_A": {"r²SCAN+rVV10": [4.533, 4.533, 2.983], "PBEsol": [4.539, 4.539, 2.971]}, "angles_deg": {"r²SCAN+rVV10": [90.3, 90.3, 88.3], "PBEsol": [90.2, 90.2, 88.2]}, "volume_per_formula_unit_A3": {"r²SCAN+rVV10": 30.64, "PBEsol": 30.59}, "mean_polar_shift_of_Ti_along_a_b_c_A": {"r²SCAN+rVV10": [0.0, 0.0, 0.0], "PBEsol": [0.0, 0.0, -0.001]}, "polarisation_of_the_ions'_shifts_by_formal_charges_uC_per_cm2": {"r²SCAN+rVV10": 0.0, "PBEsol": 0.1}, "as_a_film": {"normal_along_a_b_c": [0.48, 0.48, 0.74], "electrode's_a_c_A": {"r²SCAN+rVV10": [4.466, 3.106], "PBEsol": [4.466, 3.094]}, "strain_of_a_c_that_sets_the_plane_percent": {"r²SCAN+rVV10": [-2.57, 5.26], "PBEsol": [-2.77, 5.25]}, "mean_stress_in_the_plane_GPa": {"r²SCAN+rVV10": -4.4, "PBEsol": -4.8}, "energy_over_the_stress-free_cell_meV_per_formula_unit": {"r²SCAN+rVV10": 28.8, "PBEsol": 28.8}}, "what_explains_them_in_r²SCAN+rVV10": {"by_element": {"Ti": {"mean_bond_A": 1.942, "shortest_bond_A": 1.857, "coordination": 5.9, "largest_shift_A": 0.14, "mean_PBEsol_born_charge_along_a_b_c_e": [6.22, 6.22, 7.44]}, "O": {"largest_shift_A": 0.02, "mean_PBEsol_born_charge_along_a_b_c_e": [-3.11, -3.11, -3.72]}}, "framework's_bonds": {"ideal": 48, "lost": 0, "new": 0}, "valence_edge": {"over_the_mean_potential_at_the_oxygen_cores_eV": 122.82, "elements'_shares": {"O": 0.99}}, "conduction_edge": {"over_the_mean_potential_at_the_oxygen_cores_eV": 125.08, "elements'_shares": {"Ti": 0.96}}}, "changes": {"from": "rutile TiO₂, as a (111) film at 0% biaxial strain", "1000 over the static permittivity normal to the film": {"r²SCAN+rVV10": 1.2, "PBEsol": 0.3, "methods_agree_on_the_sign": "too close to tell", "note": "In PBEsol this change is only an estimate, since a direction in this cell is too flat to resolve. With a force constant of 0.02 eV/Å² there, 1000 over that cell's permittivity is 2, but it could be from 0 to 2.8."}, "1000 over the mean static permittivity": {"r²SCAN+rVV10": 1.7, "PBEsol": 0.6, "methods_agree_on_the_sign": "too close to tell", "note": "In PBEsol this change is only an estimate, since a direction in this cell is too flat to resolve. With a force constant of 0.02 eV/Å² there, 1000 over that cell's permittivity is 2.7, but it could be from 0 to 3.7."}, "the permittivity between fields of ±1 MV/cm normal to the film": {"r²SCAN+rVV10": 88.0, "PBEsol": 67.0, "methods_agree_on_the_sign": "yes"}, "the gap, in eV": {"r²SCAN+rVV10": 0.05, "PBEsol": 0.04, "HSE06": 0.07, "dielectric-dependent hybrid": 0.08, "methods_agree_on_the_sign": "too close to tell"}}, "r²SCAN+rVV10_structure": {"cell_A": [[4.596, 4.596, -0.249], [4.466, -4.466, 0.0], [-4.662, -0.196, -5.839]], "fractional_positions": {"Ti": "0.3595 0.8752 0.7504; 0.1088 0.6246 0.2493; 0.8912 0.3754 0.7507; 0.2713 0.2499 0.4999; 0.6405 0.1248 0.2496; 0.0000 0.0000 0.0000; 0.7287 0.7501 0.5001; 0.5000 0.5000 0.0000", "O": "0.3762 0.1795 0.7500; 0.3762 0.5705 0.7500; 0.0526 0.7504 0.5008; 0.4429 0.7497 0.4995; 0.1261 0.3206 0.2500; 0.1261 0.9294 0.2500; 0.1961 0.4997 0.9995; 0.8739 0.0706 0.7500; 0.8739 0.6794 0.7500; 0.5571 0.2503 0.5005; 0.9474 0.2496 0.4992; 0.6238 0.4295 0.2500; 0.3039 0.0003 0.0007; 0.6961 0.9997 0.9993; 0.6238 0.8205 0.2500; 0.8039 0.5003 0.0005"}}, "notes_on_the_results": {"doubts": ["In PBEsol a vibration that carries a dipole is so soft that the static permittivity normal to the film is uncertain by more than 20%.", "In PBEsol and the LDA a vibration is so flat that the space group, and the directions of any tilts or polarisation, aren't settled."]}, "run_times": ["a search with the learned potential PET-MAD, 3 runs (12 to 24 atoms): 31 to 108 s each on 16 vCPUs (AMD EPYC).", "PBEsol relaxation in VASP, 9 runs (12 to 24 atoms): 276 to 600 s each on 16 vCPUs (AMD EPYC, Intel Xeon).", "PBEsol forces on displaced atoms in VASP, 16 runs (24 atoms): 512 to 958 s each on 16 vCPUs (AMD EPYC, Intel Xeon).", "r²SCAN+rVV10 relaxation in VASP, 5 runs (12 to 24 atoms): 988 to 1,492 s each on 16 vCPUs (AMD EPYC).", "PBEsol permittivity and Born charges by perturbation theory in VASP, 3 runs (24 atoms): 1,012 to 1,337 s each on 16 vCPUs (AMD EPYC).", "r²SCAN+rVV10 forces on displaced atoms in VASP, 8 runs (24 atoms): 669 to 1,290 s each on 16 vCPUs (AMD EPYC, Intel Xeon).", "r²SCAN+rVV10 relaxation under constant forces in VASP, 6 runs (24 atoms): 1,072 to 1,784 s each on 16 vCPUs (AMD EPYC, Intel Xeon).", "r²SCAN+rVV10 levels on a fine mesh in VASP (24 atoms): 365 s on 16 vCPUs (AMD EPYC).", "PBEsol relaxation under constant forces in VASP, 4 runs (24 atoms): 424 to 1,258 s each on 16 vCPUs (AMD EPYC).", "PBEsol levels on a fine mesh in VASP, 3 runs (24 atoms): 171 to 428 s each on 16 vCPUs (AMD EPYC).", "LDA relaxation in VASP, 3 runs (12 to 24 atoms): 328 to 877 s each on 16 vCPUs (AMD EPYC).", "LDA forces on displaced atoms in VASP, 5 runs (24 atoms): 167 to 676 s each on 16 vCPUs (AMD EPYC, Intel Xeon).", "LDA permittivity and Born charges by perturbation theory in VASP (24 atoms): 1,116 s on 16 vCPUs (AMD EPYC).", "LDA relaxation under constant forces in VASP, 2 runs (24 atoms): 942 to 1,125 s each on 16 vCPUs (AMD EPYC).", "LDA levels on a fine mesh in VASP (24 atoms): 297 s on 16 vCPUs (AMD EPYC).", "HSE06 single point in VASP, 2 runs (24 atoms): 663 to 667 s each on 32 vCPUs (AMD EPYC).", "dielectric-dependent hybrid single point in VASP (24 atoms): 639 s on 32 vCPUs (AMD EPYC)."]}